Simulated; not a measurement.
{"formula": "Y2Sc2Ga2O", "space_group": "I4/mmm", "property": "optical response and colour of a metal", "method": {"name": "r²SCAN", "program": "dft", "known_error": "In our tests on 21 metals, its reflectance near 633 nm missed the measured one by 4 percentage points in the median, but by 19 to 28 in copper, TiN and AuAl₂, and in an earlier test by 38 in VN."}, "notes": ["The spectrum is that of independent particles, without local fields or spin–orbit coupling. The free electrons' damping isn't calculated, but taken as 0.1 eV. The transitions between bands are smeared by 0.1 eV, and their lifetimes, which would smooth peaks and dips, are left out.", "A reflectance is a flat surface's at normal incidence, and the colour is that of its mirror reflection in daylight. They and ε are means over polarisations. The film is free-standing and has that mean ε, and the sunlight is AM1.5G. The sphere is far smaller than the wavelength, and a value for a range is a mean over photon energy."], "caution": "Some of these results are doubtful; see the notes after them.", "structure": {"cell": {"a": 4.295, "c": 15.4}, "sites": [["Y", "4e", 0, 0, 0.1685], ["Sc", "4c", 0, 0.5, 0], ["Ga", "4e", 0, 0, 0.3693], ["O", "2a", 0, 0, 0]], "relaxed_in": "r²SCAN", "starting_structure": "a calculated one from the Alexandria database"}, "values": {"unscreened_plasma_energy_of_free_electrons_eV": null, "polarisation_of_plasmon_and_onset": "none, as they are those of the mean ε", "lowest_plasmon_eV": null, "interband_onset_eV": null, "reflectance_percent": {"450 nm": 39, "550 nm": 50, "633 nm": 50, "650 nm": 50}, "permittivity_at_633_nm": {"ε1": -0.61, "ε2": 15}, "interband_ε2": {"0.5 eV": 18, "0.75 eV": 26, "1 eV": 37, "1.25 eV": 38, "1.5 eV": 28, "2 eV": 15, "3 eV": 9.2, "5 eV": 8.7}, "plasmonic_quality_−ε1/ε2_at_633_nm": 0.04, "colour_CIELAB": {"L*": 75, "a*": -1, "b*": 10, "C*": 10}, "sunlight_absorbed_by_an_opaque_piece_percent": 47, "daylight_through_a_10_nm_film_percent": 34, "width_of_hyperbolic_range_eV": 0.0, "absorption_of_a_small_sphere_in_water_um2_per_um3": {"400 to 700 nm": 22, "700 to 1350 nm": 4.9}, "mean_interband_ε2_from_800_to_2500_nm": 31}, "ground_state": {"method": "r²SCAN", "program": "dft", "energy_above_hull_meV_per_atom": 0, "magnetic_order": "none"}, "notes_on_the_results": {"notes": ["In this method it is a semimetal, whose few free carriers depend on how the Fermi level is smeared. Their plasma energy comes out about 1.4 eV (1.2 across c and 1.8 along c), which is too rough to count as a value, and the plasmon gets none either.", "Up to 8 eV, the mean ε₂ of the transitions between bands has local peaks of 38 at 1.2 eV and 8.7 at 5.0 eV. It is already over 1 at 0.3 eV, the lowest energy that is looked at, so no onset is given.", "At 633 nm, depending on the polarisation, it reflects 49% across c and 51% along c, a contrast of 3 points by the unrounded values.", "Between 0.5 and 5 eV, a small sphere of it in water absorbs with its most prominent peak at 3.84 eV, where its cross-section for each volume is 55 μm² per μm³ and ε is −0.98 + 5.9i for the polarisation that absorbs most. The sphere's plasmon needs ε₁ near −3.5 and a small ε₂.", "From 3.48 eV to 3.93 eV, ε₁ is negative for one polarisation and positive for another, and that is the widest of several such stretches. But to count as hyperbolic it has to be larger in size than ε₂ in both, and no such range is 0.05 eV wide. Within that stretch it comes nearest at 3.66 eV, where ε is −1.5 + 8.4i across c and 1.4 + 7.4i along c."]}, "run_times": {"this_property": ["r²SCAN single point with independent-particle optics (7 atoms, 400 k-points, 62 empty bands): 13 min on 4 vCPUs (AMD EPYC)."]}}